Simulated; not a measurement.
{"material": "amorphous SiO₂/largely crystalline HfO₂ with an oxide layer of V, at 3.6×10¹⁴ cations/cm²", "family": "thinner and thicker dipole layers between amorphous silica and largely crystalline hafnia", "design": {"dopant": "V", "codopant": null, "share": 50, "cations": 4}, "added_cations_1e14_per_cm2": {"V": 3.63}, "method": "Learned potentials made this structure. NEP89 quenched the two films, and PET-MAD relaxed them, and then, with every mass set to 25 u, melted the middle of the stack at 5000 K, held it at 3200 K for 4.5 ps, cooled it to 1400 K in 9 ps and then to 100 K, and relaxed it. r²SCAN at 500 eV (PAW, Γ point, dipole correction) then relaxed it for up to 12 steps, towards 0.12 eV/Å. Atoms tagged 0 stayed where the potentials put them, and those tagged 2 moved as one body. The undoped stacks' and crystalline oxides' values were calculated beforehand in the DFT code, with the same PAW files. A threshold shift is the vacuum step of a blank, which is the same stack with a layer of HfO₂, less this stack's. The blank's layer has as many cations as this one. What HSE06 adds to the blank is taken from a blank with eight. No cell was tested for whether bonds still join the silica to the hafnia.", "check_against_measurements": "At this dose the method failed its check. With La, Al and Y, mean shifts from the blank were 0.165 V off, where predicting no shift gives 0.166, though the three came out in the measured order. From the stack with no layer, which wasn't the check's zero, they were 0.05 V off. The measured values were interpolated or scaled from other doses, and the other elements and quantities are unchecked at this one. No measured shift was compared for V.", "limits": "There is no silicon channel, gate metal or fixed charge, and the layer was put at the interface by hand. The potentials have no explicit long-range electrostatics. PET-MAD's energies favour large dipoles more than r²SCAN's do, so it probably exaggerates differences between layers. The slab's free faces can set its gap. The melt's height is fixed by an assumed volume for each oxide, which the added thickness mostly repeats.", "note": "This is one small glass. Its step scatters from glass to glass by 0.6 to 1.2 V, depending on the layer, so only the mean of many is a prediction. A state's shares are as the DFT code divides it among the atoms, and another division would give other shares.", "zero_of_the_shifts": "The blank only adds HfO₂ to HfO₂, which should shift nothing, yet its vacuum step lies 0.21 ± 0.05 V from that of the stack with no layer, for an unknown cause. So the zero of these shifts is unsure by about that much, and those from the blank were mostly more negative than the measured ones. This layer's mean shift is negative from the blank and positive from the stack with no layer, so the calculation doesn't show which way it moves a threshold.", "threshold_shift_of_all_cells_V": {"mean": -0.183, "standard_error": 0.064, "cells": 127, "mean_from_the_stack_with_no_layer": 0.032}, "r2SCAN": {"vacuum_step_hafnia_less_silica_eV": -1.917, "slab_gap_eV": 2.026, "highest_filled_state_shares": {"Si": 0.0, "O": 0.94, "Hf": 0.05, "V": 0.0}, "lowest_empty_state_shares": {"Si": 0.0, "O": 0.23, "Hf": 0.04, "V": 0.73}, "threshold_shift_V": 0.174, "largest_force_left_eV_per_angstrom": 0.307, "dopants": {"V": {"effective_coordination_number": 3.96, "oxygen_bond_angstrom": 1.733, "share_of_its_oxygens_on_Si": 0.06, "share_of_its_oxygens_on_Hf": 0.88}}, "Si_O_Si_bridges": 47, "oxygens_on_one_Si": 2, "O_O_bonds": 0}, "structure_from_the_learned_potentials": {"cell_angstrom": [10.5, 10.5, 29.0], "elements": "Si O O O O O O Si O Si O O Si O Si Si O O O O O O O Si O Si Si Si O Si O O Si O Si O O O Si Si O O O O O O Si Si O O O O O O Si Si O O O O O Si Si O O O O Si O Si O Si O Hf Hf O Hf Hf Hf O O Hf Hf O O Hf Hf O Hf O O O O O O O Hf O Hf Hf O O O Hf O O O O O O Hf O O Hf O O O Hf O O O Hf O O O Hf O Hf O O O O O O O Hf Hf O Hf Hf O O O O O V O O O O O V V O V O O O", "tags": "00010101010100010110011010101001110000010110100111100011001011001011111012222121222122121121212221111221221122111111122222211221112121211221211111111111111111", "positions_angstrom": [[4.192, 7.309, 6.596], [10.113, 2.678, 7.272], [5.676, 0.878, 5.474], [1.993, 6.762, 17.632], [7.445, 2.252, 6.979], [4.194, 7.249, 12.47], [2.158, 2.069, 6.75], [5.357, 8.402, 12.222], [2.629, 6.923, 6.368], [1.199, 2.293, 12.723], [1.363, 6.406, 8.696], [2.384, 5.732, 11.107], [7.486, 5.762, 8.93], [6.693, 7.176, 8.817], [5.198, 10.013, 6.293], [8.259, 0.341, 10.077], [8.448, 8.192, 6.729], [7.662, 5.156, 10.4], [8.831, 7.167, 11.675], [10.499, 6.681, 6.328], [5.989, 3.708, 5.606], [3.692, 2.77, 10.748], [0.766, 7.761, 11.058], [3.377, 1.341, 7.546], [9.95, 9.139, 13.113], [1.363, 6.176, 7.068], [9.422, 0.169, 12.769], [5.959, 2.256, 6.356], [5.29, 9.987, 12.662], [1.162, 3.162, 7.432], [6.44, 9.789, 7.314], [8.904, 4.715, 12.676], [1.112, 6.33, 10.299], [9.43, 0.183, 11.159], [8.837, 1.728, 7.576], [5.156, 6.067, 6.236], [8.263, 9.516, 9.132], [6.666, 4.734, 7.976], [5.213, 7.354, 9.434], [10.262, 4.952, 13.57], [4.788, 8.552, 5.69], [5.487, 2.062, 12.649], [4.783, 6.001, 10.239], [4.737, 2.256, 7.456], [6.842, 0.627, 10.82], [1.644, 3.34, 8.987], [6.424, 5.077, 6.382], [6.372, 0.694, 12.381], [7.842, 0.526, 13.194], [2.808, 2.268, 13.163], [0.81, 3.817, 13.093], [8.926, 6.031, 8.246], [8.643, 1.626, 9.184], [3.774, 10.405, 6.962], [4.107, 2.894, 12.322], [8.91, 5.579, 11.316], [4.245, 7.67, 8.193], [7.83, 5.786, 5.881], [5.391, 8.49, 10.586], [1.404, 4.589, 6.745], [0.232, 6.515, 13.327], [10.219, 7.734, 12.332], [8.938, 6.659, 6.736], [8.978, 0.225, 6.964], [0.074, 1.229, 13.314], [2.813, 1.052, 9.043], [10.343, 5.341, 10.573], [2.341, 2.28, 10.003], [1.236, 1.952, 11.133], [3.914, 5.858, 11.624], [6.639, 7.934, 13.121], [8.029, 9.513, 7.522], [5.66, 2.033, 18.635], [9.534, 1.5, 23.1], [4.286, 9.333, 21.999], [0.787, 7.894, 23.523], [6.035, 1.498, 23.1], [0.521, 8.118, 18.119], [9.534, 6.749, 23.099], [5.929, 7.443, 17.935], [2.536, 8.217, 21.706], [7.784, 9.336, 22.002], [2.535, 6.746, 23.096], [3.962, 6.938, 19.301], [0.782, 5.454, 23.465], [0.785, 4.083, 21.997], [9.372, 5.718, 19.456], [7.78, 5.456, 23.472], [2.501, 0.178, 19.327], [9.379, 1.897, 18.052], [7.786, 2.648, 23.526], [0.957, 1.511, 19.372], [6.035, 2.969, 21.71], [4.261, 5.417, 16.874], [7.786, 7.897, 23.526], [4.284, 7.894, 23.525], [7.783, 4.086, 22.0], [6.327, 4.606, 18.042], [7.724, 8.37, 18.116], [7.601, 2.931, 18.414], [9.473, 9.549, 18.038], [2.535, 2.966, 21.705], [4.283, 2.645, 23.524], [3.998, 7.267, 17.125], [7.78, 0.207, 23.474], [9.523, 0.247, 21.515], [6.403, 10.142, 17.935], [7.69, 9.524, 19.892], [0.787, 2.645, 23.524], [2.53, 0.242, 21.514], [2.351, 5.65, 19.356], [3.142, 1.444, 17.775], [4.302, 4.421, 19.781], [4.422, 3.646, 17.777], [2.414, 4.014, 18.104], [7.55, 3.113, 16.364], [0.475, 8.909, 16.011], [0.785, 9.333, 21.998], [9.534, 8.221, 21.711], [6.03, 0.246, 21.514], [0.782, 0.204, 23.467], [4.285, 4.084, 21.997], [2.532, 5.492, 21.513], [7.938, 4.217, 19.955], [1.219, 2.496, 16.229], [6.035, 6.746, 23.099], [6.029, 5.495, 21.513], [5.827, 5.997, 19.438], [0.616, 4.298, 19.846], [9.399, 4.4, 17.86], [4.285, 0.203, 23.47], [7.734, 8.491, 15.937], [6.036, 8.219, 21.711], [2.477, 9.322, 17.659], [9.522, 5.496, 21.514], [8.278, 4.844, 16.161], [0.56, 3.095, 18.147], [9.534, 2.97, 21.711], [2.535, 1.497, 23.097], [9.509, 0.435, 19.422], [4.284, 5.452, 23.469], [0.874, 9.492, 19.786], [9.321, 7.0, 17.727], [0.6, 6.835, 19.7], [3.998, 2.874, 15.832], [6.127, 0.408, 19.37], [4.296, 4.522, 12.496], [7.682, 1.404, 19.787], [4.436, 10.17, 19.779], [5.192, 7.978, 15.508], [2.829, 7.959, 15.363], [6.694, 7.668, 14.904], [2.063, 9.296, 15.894], [7.691, 6.865, 19.648], [2.75, 1.797, 16.116], [7.016, 5.996, 15.161], [2.66, 0.317, 15.167], [9.89, 4.73, 15.1]]}, "structure_after_r2SCAN": {"cell_angstrom": [10.5, 10.5, 29.0], "elements": "Si O O O O O O Si O Si O O Si O Si Si O O O O O O O Si O Si Si Si O Si O O Si O Si O O O Si Si O O O O O O Si Si O O O O O O Si Si O O O O O Si Si O O O O Si O Si O Si O Hf Hf O Hf Hf Hf O O Hf Hf O O Hf Hf O Hf O O O O O O O Hf O Hf Hf O O O Hf O O O O O O Hf O O Hf O O O Hf O O O Hf O O O Hf O Hf O O O O O O O Hf Hf O Hf Hf O O O O O V O O O O O V V O V O O O", "tags": "00010101010100010110011010101001110000010110100111100011001011001011111012222121222122121121212221111221221122111111122222211221112121211221211111111111111111", "positions_angstrom": [[4.192, 7.309, 6.596], [10.113, 2.678, 7.272], [5.676, 0.878, 5.474], [1.573, 6.462, 17.898], [7.445, 2.252, 6.979], [4.077, 7.237, 12.419], [2.158, 2.069, 6.75], [5.297, 8.346, 12.246], [2.629, 6.923, 6.368], [1.222, 2.27, 12.712], [1.363, 6.406, 8.696], [2.362, 5.639, 11.074], [7.486, 5.762, 8.93], [6.693, 7.176, 8.817], [5.198, 10.013, 6.293], [8.27, 0.335, 10.077], [8.448, 8.192, 6.729], [7.653, 5.159, 10.406], [8.819, 7.124, 11.742], [10.499, 6.681, 6.328], [5.989, 3.708, 5.606], [3.706, 2.753, 10.73], [0.766, 7.692, 11.107], [3.377, 1.341, 7.546], [9.983, 9.106, 13.135], [1.363, 6.176, 7.068], [9.446, 0.136, 12.764], [5.959, 2.256, 6.356], [5.332, 9.93, 12.689], [1.162, 3.162, 7.432], [6.44, 9.789, 7.314], [8.917, 4.657, 12.691], [1.095, 6.283, 10.296], [9.443, 0.139, 11.156], [8.837, 1.728, 7.576], [5.156, 6.067, 6.236], [8.263, 9.516, 9.132], [6.666, 4.734, 7.976], [5.213, 7.354, 9.434], [10.246, 4.88, 13.628], [4.788, 8.552, 5.69], [5.497, 2.022, 12.638], [4.768, 5.993, 10.223], [4.737, 2.256, 7.456], [6.858, 0.597, 10.83], [1.644, 3.34, 8.987], [6.424, 5.077, 6.382], [6.389, 0.654, 12.387], [7.865, 0.485, 13.197], [2.829, 2.215, 13.125], [0.826, 3.78, 13.136], [8.926, 6.031, 8.246], [8.643, 1.626, 9.184], [3.774, 10.405, 6.962], [4.118, 2.861, 12.303], [8.899, 5.542, 11.342], [4.245, 7.67, 8.193], [7.83, 5.786, 5.881], [5.408, 8.459, 10.616], [1.404, 4.589, 6.745], [0.204, 6.456, 13.398], [10.221, 7.675, 12.379], [8.938, 6.659, 6.736], [8.978, 0.225, 6.964], [0.089, 1.208, 13.295], [2.813, 1.052, 9.043], [10.314, 5.315, 10.565], [2.344, 2.279, 9.998], [1.23, 1.958, 11.119], [3.882, 5.818, 11.593], [6.454, 7.753, 13.247], [8.029, 9.513, 7.522], [5.082, 1.468, 18.673], [8.927, 0.996, 23.332], [3.68, 8.829, 22.231], [0.181, 7.39, 23.756], [5.428, 0.994, 23.333], [-0.056, 7.644, 18.29], [8.927, 6.245, 23.331], [5.45, 6.757, 18.016], [1.929, 7.712, 21.939], [7.177, 8.832, 22.234], [1.929, 6.242, 23.328], [3.52, 6.356, 19.46], [0.175, 4.949, 23.698], [0.178, 3.578, 22.23], [8.827, 5.2, 19.685], [7.173, 4.952, 23.705], [1.836, -0.297, 19.612], [8.804, 1.455, 18.322], [7.179, 2.144, 23.758], [0.273, 0.98, 19.785], [5.429, 2.464, 21.943], [3.637, 4.744, 16.891], [7.18, 7.393, 23.759], [3.678, 7.39, 23.757], [7.177, 3.582, 22.232], [5.561, 3.988, 18.31], [7.114, 7.865, 18.276], [6.977, 2.482, 18.49], [8.884, 9.032, 18.26], [1.928, 2.462, 21.938], [3.676, 2.141, 23.757], [3.582, 6.577, 17.149], [7.174, -0.298, 23.707], [8.916, -0.258, 21.747], [5.724, 9.536, 18.145], [7.057, 9.042, 20.092], [0.181, 2.14, 23.756], [1.924, -0.262, 21.746], [1.807, 5.228, 19.6], [2.414, 1.121, 18.185], [3.645, 3.858, 20.046], [3.728, 3.087, 18.034], [1.776, 3.685, 18.305], [7.33, 3.071, 16.588], [-0.104, 8.092, 16.097], [0.179, 8.828, 22.23], [8.927, 7.716, 21.943], [5.424, -0.259, 21.747], [0.175, -0.301, 23.7], [3.678, 3.579, 22.23], [1.925, 4.988, 21.745], [7.344, 3.727, 20.095], [0.546, 2.027, 16.511], [5.429, 6.242, 23.332], [5.422, 4.991, 21.745], [5.318, 5.415, 19.658], [0.087, 3.795, 20.169], [9.2, 4.0, 18.095], [3.679, -0.301, 23.702], [7.106, 8.181, 16.167], [5.429, 7.715, 21.943], [1.536, 9.132, 17.803], [8.916, 4.992, 21.746], [8.345, 4.691, 16.331], [0.065, 2.556, 18.502], [8.928, 2.466, 21.943], [1.928, 0.992, 23.33], [8.856, -0.052, 19.65], [3.678, 4.948, 23.701], [0.27, 8.944, 20.043], [8.707, 6.433, 17.792], [0.001, 6.34, 19.852], [3.27, 2.249, 16.076], [5.519, -0.122, 19.555], [4.298, 4.495, 12.476], [7.033, 0.923, 19.932], [3.807, 9.695, 19.984], [4.828, 7.024, 15.461], [2.504, 7.658, 15.651], [6.389, 7.233, 14.965], [1.393, 8.8, 16.054], [7.157, 6.383, 19.83], [2.02, 1.238, 16.433], [7.149, 5.708, 15.114], [1.847, -0.125, 15.334], [9.885, 4.593, 15.163]]}, "run_times": ["melt and quench of 2 cells with the learned potential PET-MAD, 64 runs (158 atoms): 4,164 to 5,514 s each on 4 vCPUs (AMD EPYC).", "r²SCAN relaxation, 128 runs (158 atoms): 107 to 878 s each on 16 vCPUs (AMD EPYC, Intel Xeon).", "HSE06 single point, 4 runs (158 atoms): 490 to 1,251 s each on 16 vCPUs (AMD EPYC, Intel Xeon)."]}